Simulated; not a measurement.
{"formula": "AgBiSe2", "space_group": "R-3m", "property": "point defect", "of": {"defect": "Bi on Se's site"}, "method": {"name": "r²SCAN supercell at one k-point, searched from several starting structures in PBEsol, corrected for its size, and set against HSE06's band edges", "program": "VASP 6.6.1, with our DFT code for the band edges and the permittivity, and pydefect 0.10.1 for the correction"}, "notes": ["Charges from +1 to −1 were calculated, in a supercell of 48 atoms whose images lie 10.9 Å apart. There, at one mean-value k-point, away from Γ, VASP relaxed ten defect structures with PBEsol, and then, with r²SCAN, the best at each charge that the defect held. A relaxation stops, often at its first step in the second functional, once it is predicted to gain under 4 meV more in the first or 8 meV in the second, and that gain is counted. One that runs out of steps may have up to 50 meV left. The size correction (after Kumagai and Oba) uses a static permittivity of 41 to 105 by axis.", "Only the nearest neighbours are listed, so longer bonds may be left out.", "The remaining notes are on the crystal's structure and ground state.", "A measured crystal that otherwise matches it is reported with a distortion to a lower symmetry, which the calculated one lacks.", "r²SCAN puts Cu's and Ag's filled d levels too high, so such a compound's gap is typically 0.6 to 1.1 eV too narrow, and can close.", "With spin–orbit coupling a gap in r²SCAN is usually too narrow, so it needn't be nearer the real one than the gap without."], "caution": "Some of these results are doubtful; see the notes after them.", "structure": {"cell": {"a": 4.171, "c": 19.801}, "sites": [["Ag", "3a", 0, 0, 0], ["Bi", "3b", 0, 0, 0.5], ["Se", "6c", 0, 0, 0.2538]], "relaxed_in": "r²SCAN", "starting_structure": "a measured one from the Crystallography Open Database"}, "values": {"host_band_gap_eV": 0.72, "stable_charges": [0, -1], "transition_levels": [{"charges": "0/-1", "above_valence_band_eV": 0.0, "below_conduction_band_eV": 0.72, "kind": "shallow acceptor"}], "formation_energy_with_fermi_level_at_valence_band_top_eV": {"0": 1.93, "-1": 1.93}, "formation_energy_with_fermi_level_in_mid_gap_eV": 1.56, "growth_for_these_energies": {"favours_the_defect": "most", "chemical_potentials_from_elements_at_0_K_eV": {"Bi": -0.45, "Se": -0.42}, "in_equilibrium_with": ["elemental Ag", "solid Bi₂Se₃ from the Materials Project"]}, "opposite_growth": {"chemical_potentials_from_elements_at_0_K_eV": {"Bi": -1.02, "Se": -0.04}, "in_equilibrium_with": ["solid Bi₂Se₃ from the Materials Project", "solid AgSe₂ (structure by analogy)"], "adds_to_formation_energy_eV": 0.96}}, "ground_state": {"method": "r²SCAN", "program": "our DFT code", "energy_above_hull_meV_per_atom": 0, "magnetic_order": "none"}, "notes_on_the_results": {"notes": ["Aligned by the mean electrostatic potential, HSE06's valence-band top lies 0.24 eV below r²SCAN's, and its conduction-band bottom level with r²SCAN's, whose gap is 0.48 eV with the supercell's settings. These values leave out spin–orbit coupling, which narrows the ground state's gap by 0.28 eV. Unless it is said below, a deep level stays put while those edges move, so its depth changes by that edge's shift.", "The level (0/−1) is shallow: no deeper state of its hole was found by a search that began in PBEsol, and a hydrogen-like model with a calculated band mass of 0.26 free-electron masses binds it by under 0.01 eV.", "At a charge of −1, it has 3 Ag at 2.92 Å and 3 Bi at 3.06 to 3.10 Å, where Se had 3 Ag at 2.88 Å and 3 Bi at 2.96 Å, and lies 0.3 Å off the site.", "With the Fermi level at the valence-band top, the formation energy is 2.18 eV at a charge of +1. By these runs that charge is never stable, and in a larger cell the defect may not keep it.", "The remaining notes are on the crystal's structure and ground state.", "The crystal's relaxation began in space group P-3m1 with 12 atoms in the primitive cell, and ended within 0.03 Å of the higher symmetry of space group R-3m.", "Learned potentials relaxed some other structures of this formula and put them higher, and DFT didn't calculate them, so one may still be lower."], "on_the_method": {"known_error": "This sort of defect wasn't checked systematically, but donors' levels deeper than 0.1 eV were 0.4 eV from measured ones on average, and anion vacancies' 0.6 eV; formation energies were 0.5 eV off for Schottky and Frenkel pairs, nearly all in halides, and a like calculation of neutral oxygen vacancies was 0.8 eV off."}}, "run_times": {"this_property": ["Our DFT code, HSE06 single point with band energies (4 atoms, 196 k-points, bands at 7 k-points): 80 s on 16 vCPUs (AMD EPYC).", "Our DFT code, HSE06 single point (4 atoms, 196 k-points): 23 s on 16 vCPUs (AMD EPYC).", "Our DFT code, r²SCAN single point with band energies (4 atoms, 196 k-points, bands at 4 k-points): 7 s on 4 vCPUs (AMD EPYC).", "Our DFT code, r²SCAN DFPT Γ-point phonons, permittivity and Born charges with their ground state (4 atoms, 256 k-points, 1,372-point k-mesh for the density and further k-points of its own for the field's response): 53 s on 16 vCPUs (AMD EPYC).", "pydefect, finite-size charge corrections, 9 runs: 2 to 3 s each on 4 vCPUs, summing to 23 s.", "Its runs, timed or not, include those on the perfect crystal, and any on an element, but not those behind its hull of competing phases."]}}